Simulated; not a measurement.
{"material": "amorphous Al₅₀Ti₂₇Ta₁₇Hf₆ oxide", "family": "amorphous high-κ oxides", "design": {"base": "Al", "second": "Hf", "second_percent": 6, "third": "Ti", "third_percent": 27, "fourth": "Ta", "fourth_percent": 17, "nitrogen": 0}, "nominal_atomic_percent": {"Al": 17.64, "Hf": 2.12, "O": 64.73, "Ta": 6.0, "Ti": 9.52}, "method": "One cell of this glass, which learned potentials quenched from the melt and DFT then relaxed. One cell's values scatter about the glass's. Springs kept the hot anions from pairing. So fast a quench leaves more disorder than a real glass has, and the composition may really crystallise or unmix. VASP then calculated the cells in r²SCAN+rVV10 at one k-point, without spin. A cell counts as relaxed if no force is over 0.15 eV/Å. A learned potential proposes how the ions follow a strain or a field, and directions in which it slides are pinned. That can leave one cell's modulus a fifth too high. The moduli are Voigt's averages, an upper bound. Neighbours are counted within 1.32 times the cation's usual distance to its three nearest anions, and their means are over the cations. The mean bond length averages each kind of bond's median. The formation energy is from the elements' crystals and molecules, whose runs had their own cutoff and k-meshes, with no correction. The electrons' responses are plain r²SCAN's. The spectrum is of independent electrons on a finer mesh, with the empty bands raised by HSE06's shift. Tauc's line is fitted where α is 30,000 to 200,000 per cm, and no gap is given where it ends well below the cells' lowest transitions. The index is at 633 nm, from ε∞ in a finite field, with that spectrum's dispersion.", "check_against_measurements": {"summary": "Against measurements on dense films and bulk glasses of oxides and oxynitrides, this method's mean error, and its root-mean-square error in a change, were: density 1% low and 5% (45 cases); Young's modulus 18% low and 21% (29 cases); index 1% high and 3% (34 cases); dielectric constant κ 3% low and 37% (76 cases); Tauc gap 13% low and 23% (31 cases, and 1 with no value). Over amorphous materials of all sorts, they were 1% high and 2% for 50 bond lengths, and 1% high and 13% for 53 coordination numbers. No formation energy or thermal conductivity was compared.", "properties": {"density": {"bar": "met", "least_change_taken_as_resolved": "12%"}, "Young's modulus": {"bar": "missed, with an error in a change of 21% (23% among films), against a bar of 11% and 64% for predicting no change", "least_change_taken_as_resolved": "26%"}, "refractive index": {"bar": "missed, with an error in a change of 4.1% among films, against a bar of 3.5% and 19% for predicting no change", "least_change_taken_as_resolved": "7%"}, "dielectric constant κ": {"bar": "missed, with an error in a change of 37% (45% among films), against a bar of 15% and 90% for predicting no change", "least_change_taken_as_resolved": "57%"}, "Tauc gap": {"bar": "missed, with an error in a change of 23%, against a bar of 9% and 39% for predicting no change", "least_change_taken_as_resolved": "26%"}, "mean bond length": {"bar": "missed, with an error in a change of 2.7% among films, against a bar of 2% and 22% for predicting no change", "least_change_taken_as_resolved": "4%"}, "mean coordination number": {"bar": "missed, with an error in a change of 13% (15% among films), against a bar of 10% and 69% for predicting no change", "least_change_taken_as_resolved": "17%"}}}, "atoms_in_the_cell": {"Al": 18, "Hf": 2, "O": 66, "Ta": 6, "Ti": 10}, "density_g_per_cm3": 4.582, "youngs_modulus_gpa": 120.271, "mean_coordination": 4.972, "mean_bond_length_angstrom": 1.881, "formation_energy_ev_per_atom": -3.214, "bulk_modulus_gpa": 98.841, "shear_modulus_gpa": 46.358, "failures": [], "structure_from_the_learned_potential": {"cubic_cell_side_angstrom": 10.773, "positions_angstrom": {"Al": [[7.676, 10.285, 0.037], [3.4, 3.624, 10.06], [8.079, 7.202, 4.755], [3.747, 8.196, 10.47], [0.014, 8.562, 4.03], [0.012, 5.106, 8.154], [4.882, 10.102, 1.243], [1.727, 7.662, 6.575], [0.899, 8.138, 8.946], [9.793, 10.644, 2.161], [4.356, 10.543, 4.583], [9.184, 6.429, 2.049], [1.48, 9.757, 1.105], [1.646, 3.456, 6.013], [3.44, 6.316, 8.713], [0.829, 2.134, 8.53], [9.87, 8.262, 0.157], [1.115, 4.084, 3.271]], "Hf": [[5.033, 3.636, 7.448], [3.631, 0.508, 8.961]], "O": [[5.478, 4.231, 2.996], [6.441, 8.419, 7.269], [9.503, 7.271, 3.645], [2.675, 10.706, 5.189], [4.415, 8.933, 5.41], [4.832, 6.885, 9.651], [10.713, 9.888, 5.173], [0.271, 5.054, 9.872], [6.946, 5.191, 10.466], [10.219, 2.023, 9.72], [5.898, 3.233, 5.672], [9.095, 4.818, 7.831], [6.08, 5.279, 7.474], [0.712, 9.043, 10.493], [1.243, 0.697, 1.068], [2.686, 3.188, 3.318], [3.845, 9.266, 9.032], [2.312, 7.244, 9.773], [0.893, 3.664, 7.584], [8.274, 7.471, 0.905], [4.457, 2.34, 8.956], [3.926, 7.245, 3.206], [10.626, 6.866, 1.092], [7.565, 6.79, 8.946], [9.85, 7.91, 9.133], [5.285, 8.447, 0.642], [1.431, 7.659, 4.825], [4.868, 0.617, 10.706], [4.933, 3.491, 0.297], [7.767, 2.267, 3.832], [3.529, 4.61, 8.52], [4.162, 5.374, 4.722], [9.758, 1.626, 1.843], [2.819, 4.981, 0.259], [0.391, 9.44, 2.505], [7.194, 2.707, 0.939], [1.526, 4.844, 4.953], [3.412, 7.286, 7.185], [9.284, 9.926, 0.618], [1.324, 9.125, 7.464], [7.028, 5.82, 4.682], [4.724, 0.07, 7.343], [7.827, 1.636, 6.727], [8.67, 10.137, 7.923], [1.631, 5.737, 2.63], [7.236, 8.921, 9.812], [6.772, 8.02, 3.751], [6.719, 10.434, 1.488], [4.786, 1.529, 4.288], [10.46, 1.132, 7.45], [6.416, 10.634, 4.931], [8.641, 10.087, 3.342], [3.148, 9.457, 0.852], [7.558, 0.91, 9.757], [10.239, 3.654, 3.753], [8.421, 4.827, 2.098], [2.001, 2.465, 9.983], [3.416, 3.23, 6.107], [6.735, 3.157, 8.769], [0.629, 3.752, 1.464], [8.778, 7.702, 6.271], [6.067, 6.242, 1.692], [0.99, 1.963, 5.385], [2.051, 0.974, 7.856], [0.855, 6.587, 7.651], [4.825, 10.059, 2.975]], "Ta": [[5.56, 6.241, 3.55], [6.587, 7.193, 10.657], [1.106, 0.245, 6.108], [4.246, 3.312, 4.284], [8.287, 8.321, 7.967], [4.704, 8.913, 7.198]], "Ti": [[8.945, 3.113, 2.739], [7.474, 4.929, 8.56], [0.429, 2.146, 0.502], [6.86, 9.826, 3.321], [1.141, 5.419, 0.581], [2.569, 6.322, 4.026], [6.134, 2.079, 10.252], [6.814, 1.683, 5.212], [6.33, 4.281, 1.216], [8.789, 1.141, 8.158]]}}, "structure_relaxed_by_dft": {"cubic_cell_side_angstrom": 10.787, "positions_angstrom": {"Al": [[7.699, 10.305, 0.006], [3.377, 3.599, 10.071], [8.093, 7.236, 4.76], [3.75, 8.222, 10.46], [0.023, 8.559, 4.026], [0.01, 5.078, 8.178], [4.905, 10.126, 1.235], [1.694, 7.638, 6.592], [0.89, 8.13, 8.968], [9.944, 10.746, 2.053], [4.396, 10.524, 4.592], [9.181, 6.457, 2.055], [1.48, 9.755, 1.108], [1.654, 3.452, 6.03], [3.439, 6.315, 8.722], [0.836, 2.099, 8.557], [9.883, 8.281, 0.17], [1.129, 4.1, 3.293]], "Hf": [[5.036, 3.66, 7.459], [3.697, 0.474, 8.928]], "O": [[5.494, 4.242, 3.005], [6.462, 8.367, 7.282], [9.516, 7.286, 3.65], [2.723, 10.661, 5.264], [4.496, 8.904, 5.391], [4.844, 6.913, 9.623], [10.739, 9.895, 5.162], [0.262, 5.02, 9.901], [6.925, 5.197, 10.479], [10.202, 2.071, 9.722], [5.905, 3.235, 5.691], [9.107, 4.803, 7.84], [6.087, 5.307, 7.488], [0.729, 9.03, 10.511], [0.911, 0.619, 1.189], [2.693, 3.188, 3.335], [3.823, 9.253, 9.001], [2.319, 7.245, 9.788], [0.908, 3.638, 7.616], [8.275, 7.503, 0.912], [4.439, 2.346, 8.955], [3.934, 7.28, 3.225], [10.621, 6.861, 1.086], [7.608, 6.783, 8.983], [9.858, 7.924, 9.16], [5.266, 8.46, 0.635], [1.421, 7.65, 4.844], [4.896, 0.61, 10.684], [4.904, 3.49, 0.297], [7.753, 2.289, 3.845], [3.523, 4.607, 8.547], [4.184, 5.384, 4.716], [9.646, 1.742, 1.78], [2.809, 4.972, 0.256], [0.415, 9.36, 2.492], [7.165, 2.723, 0.916], [1.539, 4.849, 4.973], [3.387, 7.261, 7.172], [9.308, 9.955, 0.57], [1.295, 9.111, 7.475], [7.031, 5.858, 4.705], [4.791, 0.02, 7.331], [7.847, 1.656, 6.754], [8.675, 10.148, 7.931], [1.653, 5.747, 2.635], [7.23, 8.932, 9.809], [6.822, 8.061, 3.724], [6.734, 10.443, 1.445], [4.783, 1.513, 4.341], [10.488, 1.099, 7.481], [6.476, 10.651, 4.91], [8.716, 10.194, 3.228], [3.153, 9.553, 0.798], [7.564, 0.926, 9.751], [10.269, 3.661, 3.786], [8.413, 4.86, 2.109], [1.967, 2.419, 10.068], [3.422, 3.256, 6.117], [6.715, 3.177, 8.776], [0.618, 3.777, 1.485], [8.806, 7.714, 6.279], [6.052, 6.251, 1.681], [1.027, 1.938, 5.416], [2.072, 0.947, 7.898], [0.836, 6.571, 7.689], [4.859, 10.105, 2.965]], "Ta": [[5.578, 6.269, 3.557], [6.59, 7.205, 10.669], [1.12, 0.21, 6.136], [4.266, 3.305, 4.302], [8.304, 8.322, 7.981], [4.72, 8.86, 7.192]], "Ti": [[8.939, 3.174, 2.781], [7.481, 4.94, 8.57], [0.348, 2.208, 0.505], [6.949, 9.879, 3.275], [1.142, 5.438, 0.58], [2.588, 6.341, 4.035], [6.13, 2.097, 10.258], [6.833, 1.678, 5.233], [6.294, 4.289, 1.218], [8.799, 1.139, 8.174]]}}, "run_times": ["melt and quench on the learned potential PET-MAD-S 1.6 (with VASP's single points, to correct its pressure), 6 runs (99 to 102 atoms): 6,152 to 9,066 s each on 4 vCPUs (AMD EPYC).", "r²SCAN+rVV10 relaxation in VASP, 6 runs (99 to 102 atoms): 182 to 917 s each on 16 vCPUs (AMD EPYC, Intel Xeon).", "r²SCAN response to a field in VASP, 4 runs (99 to 102 atoms): 1,060 to 1,883 s each on 16 vCPUs (AMD EPYC).", "r²SCAN+rVV10 force constants in VASP, 4 runs (99 to 102 atoms): 555 to 1,122 s each on 16 vCPUs (AMD EPYC, Intel Xeon).", "r²SCAN+rVV10 elastic constants in VASP, 5 runs (99 to 102 atoms): 892 to 1,820 s each on 16 vCPUs (AMD EPYC, Intel Xeon).", "HSE06 levels in VASP, 4 runs (99 to 102 atoms): 200 to 237 s each on 16 vCPUs (AMD EPYC).", "r²SCAN optical spectrum in VASP, 4 runs (99 to 102 atoms): 458 to 896 s each on 16 vCPUs (AMD EPYC).", "r²SCAN+rVV10 elastic constants in VASP, with no result: 804 s on 16 vCPUs (Intel Xeon)."]}